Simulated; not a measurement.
{"formula": "Cs2Rb2CdP2", "space_group": "R-3m", "property": "band gap", "method": {"name": "HSE06, without phonons or spin–orbit coupling, but for the values that name the coupling", "program": "dft", "known_error": "In our tests on 150 semiconductors to which it gave 1 to 4 eV, HSE06 missed the measured gap by 0.3 eV on average, and was up to about 1 eV too narrow in ionic ones."}, "notes": ["Coordinates of k are in the reciprocal axes of the conventional cell."], "values": {"band_gap_eV": 1.4, "gap_type": "indirect", "valence_top_at": "zone-boundary point k = (0.5, 0, 0.5)", "conduction_bottom_at": "Γ", "least_direct_gap_eV": 1.66, "least_direct_gap_at": "Γ", "band_gap_with_spin_orbit_eV": 1.4}, "structure": {"cell": {"a": 6.104, "c": 27.223}, "sites": [["Cs", "6c", 0, 0, 0.3865], ["Rb", "6c", 0, 0, 0.2094], ["Cd", "3a", 0, 0, 0], ["P", "6c", 0, 0, 0.0879]], "relaxed_in": "r²SCAN+rVV10", "starting_structure": "a calculated one from the Open Quantum Materials Database"}, "ground_state": {"method": "r²SCAN+rVV10", "program": "dft", "energy_above_hull_meV_per_atom": 10, "band_gap_eV": 0.99, "magnetic_order": "none"}, "notes_on_the_results": {"notes": ["Spin–orbit coupling doesn't change the gap in r²SCAN on this structure, and so is taken not to change HSE06's."]}, "run_times": {"this_property": ["HSE06 single point with band energies (7 atoms, 49 k-points, bands at 3 k-points): 21 s on 16 vCPUs (Intel Xeon).", "r²SCAN single point, 2 runs (7 atoms): 10 s (32 k-points) and 15 s (196 k-points) on 4 vCPUs (Intel Xeon).", "r²SCAN single point with band energies, 2 runs (7 atoms, 32 k-points): 10 s (bands at 19 k-points) and 16 s (bands at 40 k-points) on 4 vCPUs (Intel Xeon).", "r²SCAN+SOC single point with band energies (7 atoms, 32 k-points, with a search for the band edges over many further k-points): 10 s on 16 vCPUs (Intel Xeon).", "Together these used 12 vCPU-minutes.", "Of these, the runs added for a study of the band edges with spin–orbit coupling (methods run: r²SCAN, r²SCAN+SOC) used 6.1 vCPU-minutes.", "A calculation may also rest on runs that weren't added for it."]}}